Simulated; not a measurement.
{"formula": "Ba5Pd2Au5", "space_group": "C2/m", "property": "orbital make-up of the electronic states", "method": {"name": "r²SCAN, with Löwdin's projections of the states", "program": "our DFT code", "known_error": "In our tests on 61 crystals, our DFT code and VASP agreed within 0.05 eV on a centre and 1 point on a share nine times in ten, but another choice of orbitals often changes a share by 10 to 60% of itself, and typically moves a centre by 0.1 eV, or by 0.3 for an early metal's d and 0.7 for a metal's p."}, "notes": ["Our DFT code projects the states on free atoms' orbitals, made orthogonal by Löwdin's method, and our own script averages over energy, so counts and shares are approximate.", "A shell's centre is the mean energy of the middle 80% of its filled states, over all its element's atoms, and its marks are the means around their 10% and 90% points. Its count includes its share of the bonds, so a formally empty shell has one too.", "Energies are from the Fermi level, and states are counted down to −12 eV, or −17 for Ba 5p. A shell may have gaps between its marks, so its centre is a mean and needn't be a level. Weight in a distant band can pull a mark far out, and the centre too.", "Densities of states are of both spins, and are converged to about 5%, except beside narrow peaks and in dips. Those at the Fermi level are averaged over about 0.1 eV, so beside a steep edge they take in its tail.", "The rest of the states lies in shells that aren't named, such as most elements' outer s, or in no orbital, as between the atoms. Most metals' empty p shells aren't projected on, so their neighbours' counts and shares take in part of that weight.", "The empty d shell of Ba is projected on for the shares, and not for the counts.", "The d shell of Ba is wide enough to take in part of the neighbours' states, so its weight at the Fermi level can be too high.", "These states are calculated without spin–orbit coupling, which would split Au 5d and Ba 5p."], "values": {"filled_shells": {"Ba 5p": {"electrons_per_atom": 6.0, "centre_eV": -14.08, "lower_mark_eV": -14.4, "upper_mark_eV": -13.8}, "Pd 4d": {"electrons_per_atom": 9.7, "centre_eV": -2.44, "lower_mark_eV": -4.3, "upper_mark_eV": -1.8}, "Au 5d": {"electrons_per_atom": 9.8, "centre_eV": -4.52, "lower_mark_eV": -5.0, "upper_mark_eV": -3.6}}, "states_at_the_fermi_level_per_eV_per_atom": 0.52, "mean_states_per_eV_per_atom_in_ranges_from_the_fermi_level": {"−1.5 to 0 eV": 0.3, "−0.3 to 0 eV": 0.42, "0 to 0.3 eV": 0.57, "0 to 1.5 eV": 0.73}, "shares_at_the_fermi_level_percent": {"Ba 5d": 54, "Pd 4d": 5, "Au 5d": 4, "the rest": 37}, "states_at_the_fermi_level_per_eV_per_atom_of_its_element": {"Ba 5d": 0.67, "Pd 4d": 0.15, "Au 5d": 0.051}}, "structure": {"cell": {"a": 16.829, "b": 4.536, "c": 12.626, "beta": 131.14}, "sites": [["Ba", "2a", 0, 0, 0], ["Ba", "4i", 0.3042, 0, 0.4141], ["Ba", "4i", 0.3799, 0, 0.182], ["Pd", "4i", 0.3872, 0, 0.7407], ["Au", "2c", 0, 0, 0.5], ["Au", "4i", 0.0637, 0, 0.3319], ["Au", "4i", 0.2938, 0, 0.8564]], "relaxed_in": "r²SCAN", "starting_structure": "a calculated one from the Alexandria database"}, "ground_state": {"method": "r²SCAN", "program": "our DFT code", "energy_above_hull_meV_per_atom": 23, "magnetic_order": "none"}, "notes_on_the_results": {"notes": ["Within 1.5 eV of the Fermi level the density of states, per eV and atom and averaged over about 0.1 eV, is highest (1.06) at +1.40 eV. Within 1.5 eV of the Fermi level it is lowest (0.12) at −1.30 eV."]}, "run_times": {"this_property": ["Our DFT code, r²SCAN single point with density of states, 2 runs (12 atoms, 8×8×8 k-mesh, 15×15×15 k-mesh for the density of states): 12 min each on 16 vCPUs (AMD EPYC).", "Of these, the runs added for the analysis of the shells (methods run: r²SCAN) used 3.2 vCPU-hours.", "Of these, the runs added for the analysis of the Fermi level (methods run: r²SCAN) used 3.1 vCPU-hours.", "A calculation may also rest on runs that weren't added for it."]}}